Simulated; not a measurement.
{"formula": "RuBi4Br2", "space_group": "C2/m", "property": "Bader charges", "method": {"name": "r²SCAN+rVV10, with Bader's analysis of the density", "program": "our DFT code", "known_error": "In our tests on over 100 crystals, our DFT code's and VASP's mean charges of an element differed by 0.01 e in the median, and by about 0.3 e at most, in perchlorates, where our DFT code's match a calculation with all the electrons."}, "notes": ["Sites are numbered by element in the order of the structure's list, and are given only where an element's atoms differ by 0.05 e or more.", "A Bader charge is not an oxidation state: in a salt it's usually smaller, and in an alloy it also counts how the atoms share the space.", "Our own script averages the atoms' charges, and gives any maximum of the density on a bond between two like atoms of a non-metal or metalloid to those atoms.", "The values leave out spin–orbit coupling.", "The remaining notes are on the crystal's structure and ground state.", "The ground state's two gaps alone don't show whether spin–orbit coupling has inverted the bands.", "Without spin–orbit coupling, the gap in r²SCAN+rVV10 of a compound of Pb, Bi or Po can be far wider than the real one, as it is in PbTe and Bi₂Te₃."], "structure": {"cell": {"a": 15.911, "b": 6.766, "c": 10.589, "beta": 129.49}, "sites": [["Ru", "4g", 0, 0.2092, 0], ["Bi", "4i", 0.0874, 0, 0.2843], ["Bi", "4i", 0.1723, 0, 0.0632], ["Bi", "4i", 0.3366, 0, 0.7788], ["Bi", "4i", 0.444, 0, 0.1377], ["Br", "4i", 0.1035, 0, 0.7274], ["Br", "4i", 0.3252, 0, 0.4288]], "relaxed_in": "r²SCAN+rVV10", "starting_structure": "a calculated one from the Materials Project"}, "values": {"mean_charges_e": {"Ru": -0.58, "Bi": 0.45, "Br": -0.61}, "charges_of_unlike_sites_e": {"Bi1": 0.63, "Bi2": 0.6, "Bi3": 0.33, "Bi4": 0.24}, "mean_basin_volumes_Å3": {"Ru": 18.5, "Bi": 31.0, "Br": 38.4}}, "ground_state": {"method": "r²SCAN+rVV10", "program": "our DFT code", "energy_above_hull_meV_per_atom": 0, "magnetic_order": "none"}, "run_times": {"this_property": ["Our DFT code, r²SCAN+rVV10 single point with Bader charges (14 atoms, 96 k-points): 21 s on 16 vCPUs (AMD EPYC)."]}}